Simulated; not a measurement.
{"formula": "Ac3Zn2CoO9", "space_group": "P-3m1", "property": "magnetic ground state among collinear orders", "method": {"name": "r²SCAN+U (U = 2.3 eV on Co)", "program": "dft", "known_error": "On oxides and halides with a U in our tests, it told rightly whether a magnet has a net moment or is an antiferromagnet in 158 of 184, missed measured ordered moments by 0.3 μB on average, and gave an order to 10 of 11 that really have none."}, "notes": ["The moments are spins alone, and a site's is that within a sphere whose radius is about 0.4 of its atom's shortest bond.", "A label such as O1 counts that element's sites, in the structure's order.", "The values with spin–orbit coupling rest on a further run, with no atom moved and the spins started along c. All the others leave it out.", "The polarisation is averaged over about 0.1 eV."], "caution": "Some of these results are doubtful; see the notes after them.", "structure": {"cell": {"a": 5.563, "c": 6.844}, "sites": [["Zn", "2d", "1/3", "2/3", 0.33], ["Co", "1a", 0, 0, 0], ["Ac", "1b", 0, 0, 0.5], ["Ac", "2d", "1/3", "2/3", 0.8328], ["O", "3f", 0.5, 0, 0.5], ["O", "6i", 0.1602, 0.8398, 0.1588]], "relaxed_in": "r²SCAN+U (U = 2.3 eV on Co)", "starting_structure": "a calculated one from the Alexandria database"}, "values": {"magnetic_order": "ferrimagnetic", "kind_of_order_is_decided_in_this_method": false, "net_moment_μB_per_formula_unit": 0.0, "site_moments_μB": {"Zn": -0.11, "Co": 1.14, "O1": -0.22, "O2": -0.06}, "spin_polarisation_at_fermi_level_percent": 98, "whole_band_gap_of_the_insulating_spin_eV": 1.76, "with_spin_orbit": {"sizes_of_spin_moments_μB": {"Co": 1.13, "O": {"from": 0.06, "to": 0.22}}}, "without_it_on_the_same_k_points": {"sizes_of_spin_moments_μB": {"Co": 1.14, "O": {"from": 0.06, "to": 0.22}}}, "list_of_orders": [{"order": "parallel spins", "energy_meV_per_magnetic_atom": 0}, {"order": "spins opposed in 1/3 of the Co–Co pairs at 5.56 Å and none at 6.84 Å", "energy_meV_per_magnetic_atom": 35}, {"order": "spins opposed in 2/3 of the Co–Co pairs at 5.56 Å and all at 6.84 Å", "energy_meV_per_magnetic_atom": 49}, {"order": "spins opposed in 2/3 of the Co–Co pairs at 5.56 Å and none at 6.84 Å", "energy_meV_per_magnetic_atom": 70}]}, "ground_state": {"method": "r²SCAN+U", "program": "dft", "energy_above_hull_meV_per_atom": 31}, "notes_on_the_results": {"notes": ["By their coarse meshes of k-points, the list's energies can be several meV off.", "The magnetic order is undecided, since the lowest states are too close to rank with confidence. One of them has a net moment of 2.0 μB per formula unit, and the values are for another. The sites' moments are cancelled by an opposed spin that is spread over the other atoms and between them.", "This is the lowest state found from 12 collinear starts. The list's distances and energies, per Co, are from rougher runs with fewer k-points, on the structure relaxed from parallel spins. With the two compared states relaxed and with the full k-points, the best other state of short period whose large spins aren't parallel (spins opposed in 2/3 of the pairs at 5.56 Å and all at 6.84 Å) lies 45 meV per Co higher. An order that turns over less often, as with two layers up and two down, or unevenly, as with one spin in four, lies closer to parallel spins, at +37 meV per Co with the full k-points, but isn't counted as the best other state. The list leaves out further states, from +71 up.", "The electrons with a U may settle in several states, and this is the lowest that a search found in this cell.", "It is a half-metal, with its gap in the spin of the negative moments.", "The crystal comes out as a metal with its U, which suits insulators: a U favours moments, and an order of charges or orbitals that would open a gap can be missed."]}}